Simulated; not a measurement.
{"formula": "YIrZn2", "space_group": "Pnma", "property": "optical response and colour of a metal", "method": {"name": "r²SCAN", "program": "dft", "known_error": "In our tests on 21 metals, its reflectance near 633 nm missed the measured one by 4 percentage points in the median, but by 19 to 28 in copper, TiN and AuAl₂, and in an earlier test by 38 in VN."}, "notes": ["The spectrum is that of independent particles, without local fields or spin–orbit coupling. The free electrons' damping isn't calculated, but taken as 0.1 eV. The transitions between bands are smeared by 0.1 eV, and their lifetimes, which would smooth peaks and dips, are left out.", "A reflectance is a flat surface's at normal incidence, and the colour is that of its mirror reflection in daylight. They and ε are means over polarisations. The film is free-standing and has that mean ε, and the sunlight is AM1.5G. The sphere is far smaller than the wavelength, and a value for a range is a mean over photon energy. The dip is the lowest clear local minimum from 390 to 750 nm, and its place is only rough.", "The lowest plasmon is taken as the first energy at which ε₁ rises through zero with an ε₂ under 2, or under 5 if that zero is sharp. The strongest peak of energy loss can lie far higher. Over 8 eV ε₁ often grazes zero, so the plasmon can be many eV wide, and another zero could have counted. Its energy hasn't been tested against measurement."], "values": {"unscreened_plasma_energy_of_free_electrons_eV": 2.64, "least_unscreened_plasma_energy_over_polarisations_eV": 2.25, "polarisation_of_plasmon_and_onset": "along b", "lowest_plasmon_eV": 13.59, "interband_onset_eV": null, "reflectance_percent": {"450 nm": 52, "550 nm": 48, "633 nm": 48, "650 nm": 48}, "permittivity_at_633_nm": {"ε1": 3.5, "ε2": 17}, "dip_in_reflectance": {"wavelength_nm": 410, "reflectance_percent": 47}, "interband_ε2": {"0.5 eV": 68, "0.75 eV": 37, "1 eV": 27, "1.25 eV": 24, "1.5 eV": 23, "2 eV": 17, "3 eV": 14, "5 eV": 8.2}, "colour_CIELAB": {"L*": 75, "a*": 0, "b*": -2, "C*": 2}, "sunlight_absorbed_by_an_opaque_piece_percent": 46, "daylight_through_a_10_nm_film_percent": 25, "width_of_hyperbolic_range_eV": 0.0, "absorption_of_a_small_sphere_in_water_um2_per_um3": {"400 to 700 nm": 14, "700 to 1350 nm": 6.3}, "mean_interband_ε2_from_800_to_2500_nm": 32}, "structure": {"cell": {"a": 7.486, "b": 7.219, "c": 5.424}, "sites": [["Y", "4c", 0.0465, 0.25, 0.1034], ["Ir", "4c", 0.3691, 0.25, 0.8507], ["Zn", "8d", 0.1591, 0.0538, 0.5892]], "relaxed_in": "r²SCAN", "starting_structure": "a calculated one from the Alexandria database"}, "ground_state": {"method": "r²SCAN", "program": "dft", "energy_above_hull_meV_per_atom": 36, "magnetic_order": "none"}, "notes_on_the_results": {"notes": ["The free electrons' plasma energy is 2.64 eV (2.5 along a, 3.1 along b and 2.3 along c). The plasmon is given for light polarised along b, where the crystal conducts best. That polarisation's ε₁ first rises through zero at 1.53 eV, but with an ε₂ of 15 that is too damped to count as a plasmon. The lowest zero that is sharp, or has little loss, is the plasmon at 13.59 eV.", "For light polarised along b, the ε₂ of the transitions between bands is already over 1 at 0.3 eV, the lowest energy that is looked at, so no onset is given. A clear window, in which it stays under 1 just above the plasmon, is looked for only where the plasmon lies under 5 eV.", "At 633 nm, by axis, ε is −0.62 + 21i along a, 5.6 + 16i along b and 5.5 + 14i along c. Depending on the polarisation, it reflects 55% along a, 45% along b and 43% along c, a contrast of 12 points.", "The absorption of a small sphere of it in water has no strong, clear peak between 0.5 and 5 eV, but rises to 59 μm² per μm³ by 5 eV. The sphere's plasmon needs ε₁ near −3.5 and a small ε₂.", "From 0.44 eV to 1.53 eV, ε₁ is negative for one polarisation and positive for another, and that is the widest of several such stretches. But to count as hyperbolic it has to be larger in size than ε₂ in both, and no such range is 0.05 eV wide. Within that stretch it comes nearest at 0.89 eV, where ε is 22 + 36i along a, −19 + 23i along b and −10 + 26i along c."]}, "run_times": {"this_property": ["r²SCAN single point with independent-particle optics (16 atoms, 200 k-points, 100-point k-mesh for the optics, 232 bands, k·p interpolation between the k-points): 5.1 min on 4 vCPUs (Intel Xeon)."]}}